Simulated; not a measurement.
{"formula": "BaZnP2O7", "space_group": "P-1", "property": "relaxed structure and ground state", "method": {"name": "PBE", "program": "dft", "in_general": "The crystal is relaxed with density functional theory in a plane-wave PAW code, using PBE, a GGA functional, with spin. DFT starts from a learned potential's guess (PET-MAD or PET-OMat) where that lies near the starting structure, and from the starting structure too where the guess goes far. A few collinear magnetic orders are tried wherever a moment survives, and the relaxation keeps the starting symmetry unless such an order lowers it. All this is at 0 K, for perfectly ordered crystals, without zero-point energy, spin–orbit coupling, a Hubbard U or long-range dispersion forces."}, "structure": {"cell": {"a": 5.377, "b": 7.612, "c": 7.666, "alpha": 102.79, "beta": 93.55, "gamma": 94}, "sites": [["Ba", "2i", 0.1986, 0.2814, 0.4352], ["Zn", "2i", 0.2033, 0.1099, 0.8927], ["P", "2i", 0.2995, 0.768, 0.2819], ["P", "2i", 0.2958, 0.6953, 0.8949], ["O", "2i", 0.0737, 0.8851, 0.2959], ["O", "2i", 0.117, 0.85, 0.9007], ["O", "2i", 0.2095, 0.5348, 0.7453], ["O", "2i", 0.2684, 0.6327, 0.0832], ["O", "2i", 0.2975, 0.6503, 0.4187], ["O", "2i", 0.4281, 0.2322, 0.1065], ["O", "2i", 0.4504, 0.1157, 0.7021]], "relaxed_in": "PBE", "starting_structure": "a measured one from the Crystallography Open Database", "before_relaxation": {"space_group": "P-1", "cell": {"a": 5.316, "b": 7.309, "c": 7.579, "alpha": 102.68, "beta": 92.13, "gamma": 94.08}, "sites": [["Ba", "2i", 0.2067, 0.2754, 0.4304], ["Zn", "2i", 0.204, 0.1113, 0.8931], ["P", "2i", 0.2926, 0.7691, 0.2865], ["P", "2i", 0.2939, 0.6866, 0.9006], ["O", "2i", 0.0631, 0.8865, 0.2984], ["O", "2i", 0.1105, 0.8422, 0.9039], ["O", "2i", 0.219, 0.516, 0.7547], ["O", "2i", 0.2679, 0.6269, 0.0913], ["O", "2i", 0.2895, 0.652, 0.4279], ["O", "2i", 0.4336, 0.2314, 0.1021], ["O", "2i", 0.4628, 0.107, 0.7022]]}}, "values": {"volume_Å3_per_atom": 13.83, "density_g_per_cm3": 4.11, "formation_energy_eV_per_atom": -2.385, "band_gap_eV": 4.4, "least_direct_gap_eV": 4.4, "magnetic_order": "none"}, "measured": ["Measured at an unlisted temperature: a = 5.316 Å, b = 7.309 Å, c = 7.579 Å, α = 102.68°, β = 92.13° and γ = 94.08° (Zhurnal Neorganicheskoi Khimii 36, 847, 1991; COD 1535769). The relaxed volume is 6.3% larger. In the measured cell, the relaxed fractional coordinates put every atom within 0.18 Å of its measured place."], "notes_on_the_results": {"notes": ["Relaxed BaZnP₂O₇: space group P-1, 22 atoms in the primitive cell, 13.83 Å³ per atom, 4.11 g/cm³", "Neighbours: Ba has 10 O at 2.70 to 3.10 Å [1 more O at 3.67 Å]. Zn has 5 O (4 at 1.98 to 2.04 and 1 at 2.40 Å) [distorted ZnO₅ square pyramid]. P1 and P2 have 4 O at 1.50 to 1.63 Å. O1 has 1 P at 1.55 Å, 1 Zn at 2.02 Å (P–O–Zn 129°) and 2 Ba at 2.98 and 3.05 Å. O2 has 1 P at 1.57 Å, 2 Zn at 2.01 and 2.40 Å and 1 Ba at 2.93 Å. O3 has 1 P at 1.50 Å and 2 Ba at 2.70 and 3.10 Å. O4 has 2 P at 1.63 Å (125° apart). O5 has 1 P at 1.52 Å and 3 Ba (1 at 2.84, 1 at 2.85 and 1 at 2.99 Å). O6 and O7 have 1 P at 1.54 to 1.55 Å, 1 Zn at 1.98 to 2.04 Å (P–O–Zn 126 to 129°) and 1 Ba at 2.84 to 2.94 Å. The shortest Zn–Zn distance is 3.38 Å, Ba–P 3.45 Å and Ba–Zn 3.87 Å.", "Formation energy: −2.385 eV per atom, from bcc Ba (space group Im-3m), hcp Zn (space group P6_3/mmc), black P (space group Cmce; measured enthalpies usually start from red P or else from white P, which lies higher) and O₂ molecules.", "Magnetism: no moments survive from a start with parallel spins.", "Band gap (PBE): 4.40 eV, direct, at Γ."]}, "run_times": {"this_calculation": ["The learned potential PET-MAD, first guess at the structure, which DFT may not use (22 atoms): 26 s on 4 vCPUs (Intel Xeon).", "PBE single point (22 atoms, 36 k-points, spin-polarised): 26 s on 4 vCPUs (AMD EPYC).", "PBE single point (22 atoms, 128 k-points): 10 s on 16 vCPUs (AMD EPYC).", "PBE relaxation (22 atoms, 36 k-points, 10 steps): 11 s on 16 vCPUs (Intel Xeon).", "PBE single point with band energies (22 atoms, 36 k-points, bands at 100 k-points): 11 s on 16 vCPUs (Intel Xeon).", "PBE single point with band energies (22 atoms, 36 k-points, bands at 7 k-points): 7 s on 4 vCPUs (AMD EPYC).", "Together these used 12 vCPU-minutes."]}}